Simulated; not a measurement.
{"subject": "Diffusion of one Ti adatom on Al(100)", "series": ["Adatoms on Al(100), in which the adatom changes", "Ti adatoms on metals' fcc (100) faces, in which the substrate's metal changes"], "substrate": "The cell has Al₈₀ and one adatom, in 11.28 × 11.28 Å at 90°, and is 23.5 Å high. It was cut from the fcc crystal (a = 3.990 Å in r²SCAN+rVV10), with close-packed rows along x, and its lowest 32 atoms are held. The clean slab was relaxed in each semilocal method, also from one random shake, which found nothing lower by over 0.02 eV. No other reconstruction was tried, whatever the real face does.", "method": {"r²SCAN+rVV10": "Plane-wave PAW in our DFT code, with a cutoff of 450 eV (the middle of a smooth one), 3 × 3 k-points centred on Γ, Gaussian smearing of 0.15 eV extrapolated to zero, and a dipole correction. Spin is collinear, with a free moment. Each site and saddle is converged to 0.03 eV/Å on DFT's own forces, and each saddle's DFT curvature along its path is negative or nearly zero, unless a doubt says otherwise. Forces had an SCF tolerance of 1e-6 eV an atom, which is looser than the default. Each energy had the default, and the program's search for lower electronic states.", "PBEsol": "Converged in the same way at its own lattice constant (+0.6%), with a cutoff of 420 eV. Its points began at r²SCAN+rVV10's, and it had no search of its own for other sites or paths.", "RPBE": "Converged in the same way at its own lattice constant (+1.9%), with a cutoff of 420 eV. Its points began at r²SCAN+rVV10's, and it had no search of its own for other sites or paths.", "search": "The learned potential PET-MAD-S v1.6.0 and then PET-OMat-S v1.0.0, corrected to this case's 22 r²SCAN+rVV10 points, proposed the structures. From 4 unlike places it found 1 site and traced 1 path between sites, and 2 exchanges with one surface atom, of which DFT followed the lowest if it came within about 0.6 eV of the hops. Every energy here is DFT's, but which sites a saddle joins, and the stability of each point in other directions, rest on that corrected potential.", "left_out": "The energies have no zero-point or thermal part, and no spin–orbit coupling. The cell is neutral, and the surface has no defects but those named."}, "known_errors": ["Against 87 measured barriers on flat faces, mostly of metals, r²SCAN+rVV10's median error is 26% (0.08 eV), more often too high than too low, which misses our mark of 20%. Between cases that share an adatom or a substrate and differ by over 0.1 eV, it has the right order in 169 of 186 pairs, with a mean error of 47% of the mean difference. The measurements have errors too, and those of different laboratories sometimes differ severalfold. On the 67 that all three have, the median errors are 25% in r²SCAN+rVV10, 26% in PBEsol and 19% in RPBE.", "Against 26 measured adsorption energies of metal atoms, nearly all on metals, r²SCAN+rVV10's median error is 26% (0.53 eV; always guessing the measured median gives 15%), and it binds too strongly in 21. That misses our mark of 10%.", "A harder search from other starts, begun on another potential, was made for 24 random cases of this sort. It changed none of 31 barriers by over 0.03 eV, and 2 more had a value in only one of the searches. Rearranged structures are only met by chance, and it met one over 0.1 eV below the usual search's lowest in 1 of those cases. In one its lowest site was 1.6 eV (20%) higher.", "In 15 random cases on flat metals, two more layers with a finer k-mesh and more vacuum changed barriers by a mean of 0.01 eV (2% of their mean size) and at most 0.03 eV, and adsorption energies by a mean of 0.04 eV (1% or less of their mean size) and at most 0.14 eV. In 1 case the larger cell gave no barrier. In one more the two cells' lowest sites were unlike structures, 2.8 eV apart.", "In 11 random cases on flat metals, a wider cell changed barriers by a mean of 0.01 eV (3% of their mean size) and at most 0.07 eV, and adsorption energies by a mean of 0.04 eV (1% of their mean size) and at most 0.11 eV. In one more the two cells' lowest sites were unlike structures, 1.1 eV apart."], "meanings": "An adsorption energy is from the clean slab and the free atom, and is negative where the atom binds. A barrier for hopping is the highest saddle on the lowest route that was found from the adatom's lowest site to a copy of it, less that site's energy. A structure counts as rearranged, and not as a site, if an atom of the slab has left its place, or if the adatom lies over 2 Å below where it would touch the slab from above (by covalent radii). In an exchange the adatom takes a surface atom's place, and that atom becomes the adatom. Its barrier also counts from the lowest site.", "energies_eV": {"barrier for hopping, in the easiest direction": {"r²SCAN+rVV10": 0.805, "PBEsol": 0.794, "RPBE": 0.788}, "barrier for exchange with a surface atom": {"r²SCAN+rVV10": 0.424, "PBEsol": 0.194, "RPBE": 0.176}, "adsorption energy": {"r²SCAN+rVV10": -3.483, "PBEsol": -4.397, "RPBE": -3.639}, "energy after an exchange, from the adatom's lowest site": {"r²SCAN+rVV10": -1.138}}, "agreement_between_methods": ["The barrier for hopping spans 0.017 eV among these 3 methods, or 2% of their mean size.", "The adsorption energy spans 0.914 eV among these 3 methods, or 24% of their mean size.", "Of the easiest hop and exchange, exchange is lower in r²SCAN+rVV10, PBEsol and RPBE.", "They agree on the sign of each energy that more than one of them gives."], "second_code": "A repeat in VASP gives no value, as it seems to have ended in another electronic state, with a force of 0.88 eV/Å on a free atom.", "rates_per_second": {"about": "At 25, 100, 250 and 400 °C, for crossing one copy of that saddle from the site that its barrier counts from, by transition-state theory with no tunnelling or recrossing. Every method takes r²SCAN+rVV10's prefactors, which treat the adatom alone, on a held slab, as a quantum harmonic oscillator. The prefactors haven't been checked against measurements, and an error of 0.1 eV in a barrier changes a rate 49-fold at 25 °C and 5.6-fold at 400 °C.", "hopping, in the easiest direction": {"prefactor": "4.2e12, 4.2e12, 4.2e12, 4.2e12 (from vibrations of 4.6, 4.6 and 5.5 THz at the site, and 5.0 and 5.5 THz across the saddle)", "r²SCAN+rVV10": "1.0e-1, 5.6e1, 7.3e4, 3.9e6", "PBEsol": "1.6e-1, 7.9e1, 9.4e4, 4.7e6", "RPBE": "2.0e-1, 9.6e1, 1.1e5, 5.3e6", "fastest_over_slowest": "1.9, 1.7, 1.5, 1.3"}, "exchange with a surface atom": {"prefactor": "4.2e12, 4.2e12, 4.2e12, 4.2e12 (assumed to be that for hopping in the easiest direction, so these rates may be tenfold off or more)", "r²SCAN+rVV10": "2.9e5, 7.9e6, 3.4e8, 2.8e9", "PBEsol": "2.2e9, 1.0e10, 5.7e10, 1.5e11", "RPBE": "4.5e9, 1.8e10, 8.4e10, 2.0e11", "fastest_over_slowest": "1.6e4, 2.2e3, 2.4e2, 72"}}, "routes_in_r²SCAN+rVV10": {"barrier for hopping, in the easiest direction": "Routes of this height span the whole plane. On the corrected potential one of them has 1 move, of 2.8 Å, and advances by (-2.8, 0.0) Å.", "barrier for exchange with a surface atom": "On the corrected potential the Al atom that is pushed out ends 4.1 Å from where the adatom was."}, "sites_and_saddles_in_r²SCAN+rVV10": {"lowest site": {"place": "a fourfold hollow", "nearest_neighbours_A": "4 Al at 2.70", "height_over_the_clean_slab's_outermost_atom_A": 1.72, "most_displaced_atom_of_the_slab": "Al, by 0.07 Å", "adatom's_Hirshfeld_moment_muB": 1.86, "cell's_moment_muB": 1.89, "change_in_the_work_function_eV": -0.72, "atoms_around_the_adatom_A": "Ti 0.00 0.00 0.00; Al 1.46 1.46 -1.74; Al 1.46 -1.46 -1.74; Al -1.47 1.46 -1.73; Al -1.47 -1.46 -1.73; Al -0.01 0.00 -3.74"}, "saddle of the hop": {"energy_over_the_lowest_site_eV": 0.805, "place": "a bridge", "nearest_neighbours_A": "2 Al at 2.54", "height_over_the_clean_slab's_outermost_atom_A": 1.68, "most_displaced_atom_of_the_slab": "Al, by 0.36 Å", "adatom's_Hirshfeld_moment_muB": 2.04, "cell's_moment_muB": 1.99, "change_in_the_work_function_eV": -0.68, "adatom's_rough_share_of_the_motion_along_the_path": 0.9, "atoms_around_the_adatom_A": "Ti 0.00 0.00 0.00; Al 0.00 1.69 -1.90; Al 0.00 -1.70 -1.90; Al -2.72 1.39 -1.58; Al -2.72 -1.39 -1.58; Al 2.72 1.39 -1.57; Al 2.72 -1.39 -1.57; Al -1.41 0.00 -3.72; Al 1.42 0.00 -3.72"}, "saddle of the exchange": {"energy_over_the_lowest_site_eV": 0.424, "nearest_neighbours_A": "2 Al at 2.55, 1 Al at 2.60, 1 Al at 2.69, 1 Al at 2.84", "height_over_the_clean_slab's_outermost_atom_A": 0.94, "most_displaced_atom_of_the_slab": "Al, by 1.02 Å, with its neighbours 2 Al at 2.54, 1 Ti at 2.60, 1 Al at 2.65 Å", "adatom's_Hirshfeld_moment_muB": 0.91, "cell's_moment_muB": 1.07, "change_in_the_work_function_eV": -0.37, "adatom's_rough_share_of_the_motion_along_the_path": 0.41, "atoms_around_the_adatom_A": "Ti 0.00 0.00 0.00; Al 2.02 -1.20 -0.97; Al -1.20 2.02 -0.97; Al -1.77 -1.77 -0.70; Al 1.79 1.80 -0.90; Al 0.34 0.34 -2.80; Al -2.45 0.29 -2.82; Al 0.29 -2.45 -2.83"}, "end of the exchange": {"energy_over_the_lowest_site_eV": -1.138, "nearest_neighbours_A": "1 Al at 2.72, 1 Al at 2.78, 2 Al at 2.82, 2 Al at 2.83, 1 Al at 2.84, 2 Al at 2.91", "height_over_the_clean_slab's_outermost_atom_A": 0.02, "most_displaced_atom_of_the_slab": "Al, by 2.63 Å, with its neighbours 1 Al at 2.61, 2 Al at 2.62, 1 Ti at 2.72 Å", "place": "in the place of the atom that it pushed out", "adatom's_Hirshfeld_moment_muB": 0.53, "cell's_moment_muB": 0.71, "change_in_the_work_function_eV": -0.01, "atoms_around_the_adatom_A": "Ti 0.00 0.00 0.00; Al -1.56 -1.56 1.59; Al 1.32 1.32 -2.07; Al -0.11 2.81 -0.06; Al 2.81 -0.11 -0.06; Al 1.31 -1.46 -2.04; Al -1.46 1.31 -2.04; Al -1.47 -1.47 -1.93; Al -2.91 -0.02 -0.04; Al -0.02 -2.91 -0.04; Al 2.68 2.68 -0.01; Al 2.73 -2.93 -0.04; Al -2.93 2.73 -0.04; Al -0.09 -0.09 -4.10"}}, "clean_surface": {"work_function_eV": {"r²SCAN+rVV10": 4.42, "PBEsol": 4.35, "RPBE": 4.24}}, "free_atom": {"moment_muB": {"r²SCAN+rVV10": 4.0, "PBEsol": 4.0, "RPBE": 3.7}, "note": "Each is that method's lowest state, while the real atom has 2 unpaired electrons (by ASE's table)."}, "notes_on_the_results": {"doubts": ["The methods give the adatom unlike spins at its lowest site, with 1.9 μB in r²SCAN+rVV10, 0.0 μB in PBEsol and 0.0 μB in RPBE."]}, "run_times": ["r²SCAN+rVV10 relaxation of a bulk metal in our DFT code (1 atoms): 7 s on 8 vCPUs (AMD EPYC).", "r²SCAN+rVV10 relaxation of a clean slab in our DFT code (80 atoms): 103 s on 16 vCPUs (AMD EPYC).", "search for sites and paths on the learned potential PET-MAD-S v1.6.0 (81 atoms): 153 s on 8 vCPUs (AMD EPYC).", "r²SCAN+rVV10 single points that steer the search in our DFT code, 4 runs (81 atoms): 75 to 753 s each on 16 vCPUs (Intel Xeon).", "search for sites and paths on the learned potential PET-OMat-S v1.0.0, corrected to the DFT points so far, 3 runs (81 atoms): 96 to 197 s each on 8 vCPUs (AMD EPYC, Intel Xeon).", "r²SCAN+rVV10 points that settle a minimum, and its search for lower states, in our DFT code, 2 runs (81 atoms): 209 to 254 s each on 16 vCPUs (AMD EPYC).", "r²SCAN+rVV10 points that settle a saddle, and its search for lower states, in our DFT code, 2 runs (81 atoms): 357 to 1,558 s each on 16 vCPUs (Intel Xeon).", "r²SCAN+rVV10 single point of a clean slab, with the search for lower states, in our DFT code (80 atoms): 111 s on 16 vCPUs (AMD EPYC).", "r²SCAN+rVV10 states of a free atom in our DFT code (1 atoms): 146 s on 8 vCPUs (AMD EPYC).", "r²SCAN+rVV10 single points for the adatom's vibrations in our DFT code, 2 runs (81 atoms): 597 to 644 s each on 16 vCPUs (Intel Xeon).", "PBEsol relaxation of a bulk metal in our DFT code (1 atoms): 5 s on 8 vCPUs (AMD EPYC).", "PBEsol relaxation of a clean slab in our DFT code, 2 runs (80 atoms): 9 to 56 s each on 16 vCPUs (AMD EPYC).", "PBEsol single point of a clean slab, with the search for lower states, in our DFT code (80 atoms): 77 s on 16 vCPUs (AMD EPYC).", "PBEsol states of a free atom in our DFT code (1 atoms): 24 s on 8 vCPUs (AMD EPYC).", "PBEsol points that settle a minimum, and its search for lower states, in our DFT code (81 atoms): 685 s on 16 vCPUs (Intel Xeon).", "PBEsol points that settle a saddle, and its search for lower states, in our DFT code, 2 runs (81 atoms): 225 to 375 s each on 16 vCPUs (AMD EPYC, Intel Xeon).", "RPBE relaxation of a bulk metal in our DFT code (1 atoms): 6 s on 8 vCPUs (AMD EPYC).", "RPBE relaxation of a clean slab in our DFT code, 2 runs (80 atoms): 12 to 65 s each on 16 vCPUs (AMD EPYC).", "RPBE single point of a clean slab, with the search for lower states, in our DFT code (80 atoms): 87 s on 16 vCPUs (AMD EPYC).", "RPBE states of a free atom in our DFT code (1 atoms): 65 s on 8 vCPUs (AMD EPYC).", "RPBE points that settle a minimum, and its search for lower states, in our DFT code (81 atoms): 658 s on 16 vCPUs (Intel Xeon).", "RPBE points that settle a saddle, and its search for lower states, in our DFT code, 2 runs (81 atoms): 157 to 216 s each on 16 vCPUs (AMD EPYC)."]}